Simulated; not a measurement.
{"formula": "CeSc2I6", "space_group": "C2/m", "property": "Bader charges", "method": {"name": "r²SCAN+rVV10, with Bader's analysis of the density", "program": "our DFT code", "known_error": "In our tests on over 100 crystals, our DFT code's and VASP's mean charges of an element differed by 0.01 e in the median, and by about 0.3 e at most, in perchlorates, where our DFT code's match a calculation with all the electrons."}, "notes": ["A Bader charge is not an oxidation state: in a salt it's usually smaller, and in an alloy it also counts how the atoms share the space.", "Our own script averages the atoms' charges, and gives any maximum of the density on a bond between two like atoms of a non-metal or metalloid to those atoms.", "The values leave out spin–orbit coupling.", "The remaining notes are on the crystal's structure and ground state.", "r²SCAN leaves the 4f electron of trivalent Ce at the Fermi level, which can make an insulator a metal. A partly filled 4f shell has several states in r²SCAN, and a calculation can end in one that is up to 0.1 eV per atom above the lowest.", "Beside the open 4f shell of trivalent Ce, Eu or Yb, the gap in r²SCAN+rVV10 usually opens at the 4f levels, and was 4 to 8 times too narrow in our tests on five oxides.", "r²SCAN+rVV10 can choose the wrong magnetic order, or give one to a crystal that really has none."], "caution": "The crystal's structure or ground state is in some doubt; see the notes after the results.", "structure": {"cell": {"a": 15.108, "b": 4.085, "c": 11.893, "beta": 119.02}, "sites": [["Ce", "2a", 0, 0, 0], ["Sc", "4i", 0.3484, 0, 0.6926], ["I", "4i", -0.002, 0, 0.2689], ["I", "4i", 0.3163, 0, 0.4165], ["I", "4i", 0.3147, 0, 0.9131]], "relaxed_in": "r²SCAN+rVV10", "starting_structure": "a calculated one from the Alexandria database"}, "values": {"mean_charges_e": {"Ce": 1.37, "Sc": 1.51, "I": -0.73}, "mean_basin_volumes_Å3": {"Ce": 24.3, "Sc": 13.5, "I": 44.8}}, "ground_state": {"method": "r²SCAN+rVV10", "program": "our DFT code", "energy_above_hull_meV_per_atom": 35, "magnetic_order": "antiferromagnetic"}, "notes_on_the_results": {"notes": ["The remaining notes are on the crystal's structure and ground state.", "The ground state's band edges weren't searched for again with spin–orbit coupling, so its gap with that may be too wide."]}, "run_times": {"this_property": ["Our DFT code, r²SCAN+rVV10 single point with Bader charges (18 atoms, 144 k-points, spin-polarised): 5.5 min on 16 vCPUs (Intel Xeon)."]}}